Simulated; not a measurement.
{"material": "amorphous Zr₃₈Ta₃₆Si₂₆ oxide", "family": "amorphous high-κ oxides", "design": {"base": "Ta", "second": "Si", "second_percent": 26, "third": "Zr", "third_percent": 38, "fourth": null, "fourth_percent": 0, "nitrogen": 0}, "nominal_atomic_percent": {"O": 68.55, "Si": 8.18, "Ta": 11.32, "Zr": 11.95}, "method": "One cell of this glass, which learned potentials quenched from the melt and DFT then relaxed. One cell's values scatter about the glass's. Springs kept the hot anions from pairing. So fast a quench leaves more disorder than a real glass has, and the composition may really crystallise or unmix. VASP then calculated the cells in r²SCAN+rVV10 at one k-point, without spin. A cell counts as relaxed if no force is over 0.15 eV/Å. A learned potential proposes how the ions follow a strain or a field, and directions in which it slides are pinned. That can leave one cell's modulus a fifth too high. The moduli are Voigt's averages, an upper bound. Neighbours are counted within 1.32 times the cation's usual distance to its three nearest anions, and their means are over the cations. The mean bond length averages each kind of bond's median. The formation energy is from the elements' crystals and molecules, whose runs had their own cutoff and k-meshes, with no correction. The electrons' responses are plain r²SCAN's. The spectrum is of independent electrons on a finer mesh, with the empty bands raised by HSE06's shift. Tauc's line is fitted where α is 30,000 to 200,000 per cm, and no gap is given where it ends well below the cells' lowest transitions. The index is at 633 nm, from ε∞ in a finite field, with that spectrum's dispersion.", "check_against_measurements": {"summary": "Against measurements on dense films and bulk glasses of oxides and oxynitrides, this method's mean error, and its root-mean-square error in a change, were: density 1% low and 5% (45 cases); Young's modulus 18% low and 21% (29 cases); index 1% high and 3% (34 cases); dielectric constant κ 3% low and 37% (76 cases); Tauc gap 13% low and 23% (31 cases, and 1 with no value). Over amorphous materials of all sorts, they were 1% high and 2% for 50 bond lengths, and 1% high and 13% for 53 coordination numbers. No formation energy or thermal conductivity was compared.", "properties": {"density": {"bar": "met", "least_change_taken_as_resolved": "12%"}, "Young's modulus": {"bar": "missed, with an error in a change of 21% (23% among films), against a bar of 11% and 64% for predicting no change", "least_change_taken_as_resolved": "26%"}, "refractive index": {"bar": "missed, with an error in a change of 4.1% among films, against a bar of 3.5% and 19% for predicting no change", "least_change_taken_as_resolved": "7%"}, "dielectric constant κ": {"bar": "missed, with an error in a change of 37% (45% among films), against a bar of 15% and 90% for predicting no change", "least_change_taken_as_resolved": "57%"}, "Tauc gap": {"bar": "missed, with an error in a change of 23%, against a bar of 9% and 39% for predicting no change", "least_change_taken_as_resolved": "26%"}, "mean bond length": {"bar": "missed, with an error in a change of 2.7% among films, against a bar of 2% and 22% for predicting no change", "least_change_taken_as_resolved": "4%"}, "mean coordination number": {"bar": "missed, with an error in a change of 13% (15% among films), against a bar of 10% and 69% for predicting no change", "least_change_taken_as_resolved": "17%"}}}, "known_limit": "In the comparison with measurements, five of nine films with much La or Zr had a calculated κ of 1.6 to 1.8 times the measured one, though two of LaLuO₃ had a third too little. So a rise in κ that comes from adding either may not be real.", "atoms_in_the_cell": {"O": 70, "Si": 8, "Ta": 12, "Zr": 12}, "density_g_per_cm3": 5.297, "youngs_modulus_gpa": 77.955, "mean_coordination": 5.281, "mean_bond_length_angstrom": 1.953, "formation_energy_ev_per_atom": -3.177, "static_dielectric_constant": 13.881, "refractive_index": 1.93, "tauc_gap_ev": 5.046, "bulk_modulus_gpa": 65.927, "shear_modulus_gpa": 29.915, "electronic_dielectric_constant": 3.602, "hse06_gap_between_levels_at_gamma_ev": 4.844, "failures": [], "structure_from_the_learned_potential": {"cubic_cell_side_angstrom": 11.337, "positions_angstrom": {"O": [[5.925, 0.478, 2.194], [6.43, 4.345, 8.335], [3.275, 1.044, 2.255], [2.369, 8.09, 8.064], [0.444, 6.004, 10.545], [7.513, 3.736, 10.768], [3.933, 10.39, 7.75], [10.674, 6.101, 2.102], [5.231, 8.371, 6.34], [0.607, 5.003, 8.346], [0.78, 11.02, 2.461], [8.508, 1.464, 10.731], [8.19, 3.142, 5.018], [5.366, 5.443, 10.717], [8.798, 8.959, 3.119], [7.166, 0.396, 8.56], [9.307, 0.395, 6.702], [2.258, 8.439, 0.767], [8.674, 8.863, 6.594], [7.322, 9.883, 0.518], [4.05, 8.52, 10.189], [2.743, 8.535, 5.384], [2.684, 3.471, 3.53], [3.029, 1.418, 10.826], [4.472, 6.2, 7.448], [10.05, 3.447, 0.118], [0.952, 3.266, 10.176], [6.285, 9.861, 3.991], [7.852, 0.614, 3.875], [0.186, 7.215, 6.443], [10.556, 8.805, 0.853], [2.483, 4.844, 0.009], [8.865, 5.226, 8.366], [9.54, 11.2, 2.044], [4.026, 10.482, 0.518], [4.725, 2.923, 0.81], [0.876, 8.417, 3.005], [8.969, 6.569, 4.172], [5.985, 0.886, 10.744], [10.569, 9.867, 4.605], [6.105, 7.469, 4.241], [0.73, 2.533, 1.532], [10.05, 7.567, 8.562], [3.141, 4.159, 5.811], [5.804, 4.453, 5.947], [0.921, 5.673, 4.607], [9.947, 5.027, 6.042], [6.346, 7.499, 8.962], [8.259, 2.633, 1.857], [4.732, 2.898, 9.351], [1.973, 10.224, 10.229], [6.647, 0.721, 6.152], [7.43, 6.427, 6.231], [11.024, 9.714, 7.388], [2.461, 6.378, 2.46], [4.212, 10.819, 5.089], [9.02, 9.862, 9.156], [10.383, 3.776, 3.484], [3.642, 8.677, 2.944], [1.87, 1.008, 8.075], [2.945, 4.617, 9.053], [10.94, 1.248, 4.54], [2.366, 1.503, 5.014], [8.578, 6.483, 11.015], [0.034, 1.082, 10.787], [4.031, 6.32, 4.625], [8.004, 2.483, 7.68], [4.865, 2.406, 4.314], [4.053, 2.047, 6.719], [1.461, 10.698, 6.106]], "Si": [[2.272, 8.009, 2.319], [9.606, 9.001, 7.927], [0.101, 2.628, 0.067], [3.458, 2.734, 5.031], [3.11, 9.391, 11.122], [1.452, 4.844, 9.9], [8.565, 2.84, 0.311], [7.841, 0.929, 7.165]], "Ta": [[5.572, 6.338, 5.837], [10.747, 9.718, 2.485], [4.111, 4.118, 10.836], [3.147, 0.32, 6.702], [4.593, 8.942, 4.554], [10.489, 5.533, 3.869], [1.392, 8.619, 6.655], [2.607, 5.292, 3.991], [10.895, 11.172, 5.781], [4.627, 0.934, 0.88], [1.674, 0.691, 9.912], [10.535, 5.922, 7.626]], "Zr": [[7.903, 4.342, 6.61], [7.985, 8.129, 4.834], [7.669, 10.478, 2.376], [6.717, 2.397, 9.431], [1.55, 1.447, 2.982], [5.852, 0.704, 4.359], [10.386, 6.868, 0.281], [9.117, 2.161, 3.622], [4.36, 4.086, 7.629], [7.847, 10.933, 10.338], [4.537, 8.179, 8.332], [7.183, 5.886, 9.728]]}}, "structure_relaxed_by_dft": {"cubic_cell_side_angstrom": 11.306, "positions_angstrom": {"O": [[5.916, 0.458, 2.191], [6.411, 4.332, 8.315], [3.282, 1.029, 2.293], [2.359, 8.031, 8.052], [0.438, 5.99, 10.466], [7.479, 3.744, 10.75], [3.944, 10.347, 7.743], [10.663, 6.095, 2.078], [5.242, 8.337, 6.309], [0.607, 4.934, 8.298], [0.792, 10.98, 2.451], [8.485, 1.484, 10.696], [8.18, 3.108, 5.02], [5.341, 5.449, 10.701], [8.809, 8.943, 3.122], [7.14, 0.396, 8.541], [9.283, 0.396, 6.683], [2.211, 8.404, 0.737], [8.651, 8.851, 6.599], [7.29, 9.839, 0.52], [4.032, 8.489, 10.159], [2.736, 8.529, 5.374], [2.667, 3.449, 3.52], [3.024, 1.419, 10.814], [4.468, 6.177, 7.423], [10.026, 3.461, 0.127], [0.957, 3.23, 10.149], [6.287, 9.808, 3.997], [7.834, 0.601, 3.868], [0.164, 7.202, 6.42], [10.53, 8.8, 0.826], [2.457, 4.839, 0.011], [8.84, 5.203, 8.348], [9.516, 11.176, 2.024], [3.989, 10.452, 0.52], [4.707, 2.916, 0.831], [0.859, 8.371, 2.996], [8.939, 6.574, 4.148], [5.967, 0.883, 10.719], [10.58, 9.836, 4.61], [6.093, 7.419, 4.207], [0.731, 2.528, 1.544], [10.024, 7.542, 8.559], [3.152, 4.172, 5.78], [5.801, 4.433, 5.915], [0.927, 5.672, 4.582], [9.916, 5.018, 6.013], [6.339, 7.489, 8.92], [8.22, 2.626, 1.858], [4.715, 2.9, 9.341], [1.952, 10.209, 10.182], [6.62, 0.711, 6.13], [7.417, 6.42, 6.21], [11.01, 9.7, 7.387], [2.47, 6.35, 2.427], [4.194, 10.775, 5.074], [9.015, 9.853, 9.148], [10.338, 3.777, 3.454], [3.613, 8.666, 2.909], [1.876, 1.012, 8.045], [2.938, 4.603, 9.026], [10.932, 1.251, 4.515], [2.366, 1.503, 5.025], [8.549, 6.462, 11.003], [0.007, 1.07, 10.779], [3.981, 6.387, 4.629], [7.983, 2.475, 7.664], [4.872, 2.411, 4.299], [4.062, 2.058, 6.707], [1.483, 10.666, 6.102]], "Si": [[2.254, 7.975, 2.29], [9.589, 8.981, 7.926], [0.094, 2.616, 0.081], [3.46, 2.736, 5.008], [3.074, 9.366, 11.075], [1.446, 4.816, 9.855], [8.538, 2.853, 0.317], [7.817, 0.923, 7.141]], "Ta": [[5.558, 6.312, 5.804], [10.714, 9.682, 2.478], [4.095, 4.11, 10.822], [3.16, 0.318, 6.689], [4.565, 8.884, 4.528], [10.453, 5.533, 3.858], [1.384, 8.598, 6.652], [2.607, 5.28, 3.972], [10.889, 11.154, 5.783], [4.602, 0.927, 0.884], [1.652, 0.714, 9.887], [10.51, 5.895, 7.612]], "Zr": [[7.89, 4.329, 6.585], [7.948, 8.129, 4.835], [7.645, 10.444, 2.37], [6.706, 2.389, 9.411], [1.537, 1.432, 3.001], [5.824, 0.689, 4.333], [10.37, 6.862, 0.259], [9.104, 2.139, 3.61], [4.358, 4.076, 7.612], [7.826, 10.911, 10.325], [4.53, 8.167, 8.305], [7.159, 5.872, 9.715]]}}, "run_times": ["melt and quench on the learned potential PET-MAD-S 1.6 (with VASP's single points, to correct its pressure), 6 runs (98 to 102 atoms): 5,065 to 6,998 s each on 4 vCPUs (AMD EPYC, Intel Xeon).", "r²SCAN+rVV10 relaxation in VASP, 6 runs (98 to 102 atoms): 529 to 1,727 s each on 16 vCPUs (AMD EPYC).", "r²SCAN response to a field in VASP, 4 runs (98 to 102 atoms): 1,824 to 3,160 s each on 16 vCPUs (AMD EPYC).", "r²SCAN response to a field in VASP (again, by damped steps, as the Born charges had missed their sum rule) (102 atoms): 3,031 s on 16 vCPUs (AMD EPYC).", "r²SCAN+rVV10 force constants in VASP, 4 runs (98 to 102 atoms): 533 to 814 s each on 16 vCPUs (AMD EPYC).", "r²SCAN+rVV10 elastic constants in VASP, 5 runs (98 to 102 atoms): 1,191 to 1,843 s each on 16 vCPUs (AMD EPYC).", "HSE06 levels in VASP, 4 runs (98 to 102 atoms): 253 to 538 s each on 16 vCPUs (AMD EPYC).", "r²SCAN optical spectrum in VASP, 4 runs (98 to 102 atoms): 941 to 1,057 s each on 16 vCPUs (AMD EPYC).", "r²SCAN+rVV10 elastic constants in VASP, with no result: 1,078 s on 16 vCPUs (AMD EPYC)."]}